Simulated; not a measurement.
{"formula": "Ag", "space_group": "Fm-3m", "property": "the elastic constants, and the bulk, shear and Young's moduli", "method": {"name": "small strains, starting from the crystal as relaxed in vdW-DF-cx", "program": "VASP 6.6.1", "run_in": "vdW-DF-cx", "as_run": ["VASP strained the relaxed crystal, in vdW-DF-cx."], "in_general": "The cell is strained slightly along each independent direction, its atoms are relaxed, and the elastic constants are read from the stresses, in the ground state's own method and magnetic order. The moduli are Hill's means for a dense polycrystal at 0 K. They say how a perfect crystal gives at first, and nothing of when it yields or breaks. Our DFT code, VASP or ABINIT gives the forces and stresses, and our own scripts fit the constants to them. Outside our DFT code they also relax the atoms, and they correct VASP's stress for its cutoff."}, "notes": ["VASP strained the relaxed crystal, in vdW-DF-cx."], "values": {"bulk_modulus_in_GPa": 116, "shear_modulus_in_GPa": 35, "Young's_modulus_in_GPa": 94}, "structure": {"cell": {"a": 4.065}, "sites": [["Ag", "4a", 0, 0, 0]], "relaxed_in": "vdW-DF-cx", "starting_structure": "a measured one from the Crystallography Open Database"}, "notes_on_the_results": {"notes": ["Elastic constants in GPa (atoms relaxed under strains of about 2%): C₁₁ = 140, C₁₂ = 104, C₄₄ = 53.1.", "A polycrystal, by Hill's mean: bulk modulus 116 GPa, shear modulus 34.5 GPa, Young's modulus 94.3 GPa, Poisson's ratio 0.36."]}, "run_times": {"this_calculation": ["The learned potential PET-OMat, finite-difference Hessian to precondition DFT's relaxation, 2 runs (1 atom): 1 s each on 4 vCPUs (AMD EPYC).", "VASP, vdW-DF-cx relaxation in a fixed cell for the elastic constants, 2 runs (1 atom, 28×28×28 k-mesh, 1 step): 90 to 91 s each on 16 vCPUs (Intel Xeon).", "Together these used 48 vCPU-minutes."]}}